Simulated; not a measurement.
{"formula": "RbPaCl6", "space_group": "R-3m", "property": "relaxed structure and formation energy", "method": {"name": "r²SCAN+rVV10", "program": "dft", "known_error": "On compounds of Pa to Cm in our tests, with or without rVV10, it missed over 50 measured formation enthalpies by 0.07 to 0.08 eV per atom and 147 volumes by 2.2% on average. Its competing phases and elements may have used any of our builds. Put on one zero, their energies agreed within 0.13 meV per atom in nine of ten, but about one magnetic run in fifty ended in another state."}, "notes": ["The values with spin–orbit coupling rest on a further run, with no atom moved. All the others leave it out. With Pa to Cm we haven't tested the coupling's effect on the formation energy against measurement, and it can differ much between functionals and between programs.", "The hull is built from a list of measured and predicted phases of these elements, in the same method. Most of those were relaxed by a learned potential and then loosely by DFT, which in a few left the potential's cell as it was.", "In our tests the cohesive energies of Th to Cm missed by up to 1 eV per atom.", "The formation energy is relative to bcc Rb, tetragonal Pa and Cl₂ molecules.", "Few compounds of Pa have been made, so a missing competing phase is likelier than usual.", "Protactinium has no stable isotope, so this crystal is radioactive.", "Where empty 5f levels set the gap, that in r²SCAN+rVV10 can be far narrower than a hybrid functional's, and we haven't tested it against measurement.", "With spin–orbit coupling a gap in r²SCAN+rVV10 is usually too narrow, so it needn't be nearer the real one than the gap without."], "structure": {"cell": {"a": 9.724, "c": 9.093}, "sites": [["Rb", "3a", 0, 0, 0], ["Pa", "3b", 0, 0, 0.5], ["Cl", "18h", 0.1221, 0.8779, 0.6655]], "relaxed_in": "r²SCAN+rVV10", "before_relaxation": {"source": "a calculated one from the Alexandria database", "space_group": "C2/m", "cell": {"a": 8.189, "b": 10.817, "c": 6.753, "beta": 103.58}, "sites": [["Rb", "2a", 0, 0, 0], ["Pa", "2d", 0, 0.5, 0.5], ["Cl", "4i", 0.2301, 0, 0.6288], ["Cl", "8j", 0.1304, 0.3349, 0.7618]]}}, "values": {"formation_energy_eV_per_atom": -2.269, "energy_above_hull_meV_per_atom": 14, "cohesive_energy_eV_per_atom": 4.21, "band_gap_eV": 2.61, "gap_is_direct": false, "least_direct_gap_eV": 2.64, "density_g_per_cm3": 3.54, "volume_Å3_per_atom": 31.02, "magnetic_order": "none", "formation_energy_with_spin_orbit_eV_per_atom": -2.28, "band_gap_with_spin_orbit_eV": 2.47, "least_direct_gap_with_spin_orbit_eV": 2.47, "dimensions_of_bonding": 3, "is_polar": false, "nearest_neighbours_Å": {"Pa–Cl": 2.55, "Rb–Cl": 3.56}, "neighbours": {"Rb": "12 Cl (6 at 3.56 and 6 at 3.67 Å)", "Pa": "6 Cl at 2.55 Å [PaCl₆ octahedron]", "Cl": "1 Pa at 2.55 Å and 2 Rb at 3.56 and 3.67 Å"}, "lowest_mixture_of_other_formulas": [{"formula": "PaCl5", "space_group": "C2/c", "share_of_atoms": 0.75, "formation_energy_eV_per_atom": -2.158, "structure_is_from": "the Materials Project"}, {"formula": "RbCl", "space_group": "Pm-3m", "share_of_atoms": 0.25, "formation_energy_eV_per_atom": -2.282, "structure_is_from": "the Materials Project"}], "energy_above_that_mixture_meV_per_atom": -80}, "notes_on_the_results": {"notes": ["DFT reaches this structure both by itself and after a learned potential has taken the relaxation's first steps. No distortion of lower symmetry was looked for, except any that an order of spins or orbitals brings, so the crystal may be unstable against one.", "The crystal's relaxation began in space group C2/m with 8 atoms in the primitive cell, and ended within 0.03 Å of the higher symmetry of space group R-3m.", "The crystal's strongest bonds, judged by their lengths, formed layers before its relaxation, and now form a three-dimensional network. A bond that joins them, Rb–Cl, has shortened from 4.20 to 3.56 Å.", "The crystal lies 14 meV per atom above another structure of this formula, one from our own calculations in space group R-3. That structure has a formation energy of −2.283 eV per atom and 29.5 Å³ per atom, and is listed with 8 atoms in its primitive cell. On its own mesh of k-points, that structure's gap is 2.9 eV in r²SCAN+rVV10.", "The RbCl in the mixture lies 5 meV per atom below its usual form, which is in space group Fm-3m (COD 9009736).", "No moments survive from a start with parallel spins.", "The band gap is indirect, from Γ to the zone-boundary point k = (0, 1, 0.5). The least direct gap lies at Γ. Here k is in the reciprocal axes of the conventional cell."]}, "run_times": {"relaxation_and_ground_state": ["The learned potential PET-MAD, first guess at the structure, which DFT may not use (8 atoms): 11 s on 4 vCPUs (AMD EPYC).", "r²SCAN+rVV10 single point, 3 runs (8 atoms): from 8 s (3×3×3 k-mesh) to 15 s (36 k-points, spin-polarised) on 4 vCPUs (AMD EPYC), summing to 37 s.", "r²SCAN+rVV10 relaxation, 4 runs (8 atoms): from 5 s (3×3×3 k-mesh, 2 steps) to 14 s (40 k-points, 5 steps) on 4 vCPUs (AMD EPYC), summing to 43 s.", "r²SCAN+rVV10 relaxation (8 atoms, 160 k-points, 2 steps): 6 s on 16 vCPUs (AMD EPYC).", "r²SCAN+rVV10 single point with band energies (8 atoms, 40 k-points, bands at 107 k-points): 7 s on 16 vCPUs (AMD EPYC).", "r²SCAN+rVV10 single point with band energies (8 atoms, 40 k-points, bands at 10 k-points): 8 s on 4 vCPUs (AMD EPYC).", "r²SCAN+rVV10+SOC single point with band energies, 2 runs (8 atoms, 3×3×3 k-mesh): 8 s (with a search for the band edges over many further k-points) and 9 s (bands at 12 k-points) on 16 vCPUs (AMD EPYC).", "Together these used 15 vCPU-minutes."]}}